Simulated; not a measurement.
{"title": "H₂O breaking the last Si–C back bond of (*CH₂)SiF₃, on α-cristobalite SiO₂(101) with 4.9 single silanols per nm²", "sort": "cleavage of the last back bond", "process": "chemical etching, by neutral molecules or atoms in a vacuum, with no ions, light or solvent", "equation": "(*CH₂)SiF₃ + H₂O(g) → *CH₃ + SiF₃(OH)(g)", "notation": "A star marks an atom that is bound to the rest of the solid, a dot a dangling bond, and (g) one molecule or atom in the gas.", "surface": "α-cristobalite SiO₂(101) with 4.9 single silanols per nm². In place of one OH, a further Si atom with F, F and F was bound to the surface through CH₂.", "molecules": ["H₂O, water"], "series": [{"series": "A molecule breaks one of a surface atom's bonds (the proton's relay: none; the surface: α-cristobalite SiO₂(101) with 4.9 single silanols per nm²; the site: 1; the bond: to *CH₂ (a back bond); the atom's end groups: F₃; the atom's bonds to the solid: 1; the added atom: Si through CH₂)", "what_changes": "the etchant", "here": "H₂O"}, {"series": "A molecule breaks one of a surface atom's bonds (the etchant: H₂O; the proton's relay: none; the surface: α-cristobalite SiO₂(101) with 4.9 single silanols per nm²; the site: 1; the bond: to *CH₂ (a back bond); the atom's bonds to the solid: 1; the added atom: Si through CH₂)", "what_changes": "the atom's end groups", "here": "F₃"}], "method": {"slab": "The slab was cut from the bulk crystal, with two sheets of tetrahedra. Its lowest layers are held at the bulk's places, and their cut bonds are capped with H. Its top was annealed with the learned potential PET-MAD-S 1.6, and r²SCAN+rVV10 then chose among several forms. For this record DFT relaxed all but the 40 held atoms of the slab's 117 (Si₃₃CH₁₇O₆₃F₃), in a periodic cell of 12.86 by 12.86 Å at 99° (1.63 nm²) that is 27.5 Å high. The cell's sides and the held atoms' places were set beforehand, with our DFT code, another plane-wave PAW code.", "dft": "Plane-wave PAW DFT in VASP 6.6.1, with a cutoff of 500 eV, the Γ point alone, Gaussian smearing of 0.01 eV and a dipole correction. Each gas is one molecule in a box, at the same cutoff. The PAW datasets are VASP's C_GW_new, F_GW_new, H_GW, O_GW_new and Si, whose projectors are applied in real space on slabs. Structures were converged on r²SCAN+rVV10's own forces, to 0.03 eV/Å unless a doubt says otherwise, by our optimiser, in which a learned potential only chooses the next point. Each energy is then a single point from a fresh start, with its total moment held at a whole number. Where a closed shell on a slab had orbitals that polarise easily, or a narrow gap, a start with opposed moments was tried too, and a triplet if that won, if the gap was narrow or, in r²SCAN+rVV10, if one atom had filled and empty levels close together. A molecule with a small gap was tried at other total moments. Other methods began from r²SCAN+rVV10's moments, and on a slab kept an open shell's total. The lowest state is given, and that search can miss a lower one. The values in HSE06-D3(BJ), rev-vdW-DF2 and RPBE are such single points on r²SCAN+rVV10's structures, and not those methods' own minima or saddles. RPBE has no dispersion term, so can put a state that dispersion binds, as it does a large adsorbed molecule, far too high. Short launches in RPBE start each run, seed its spins, and print the charges of r²SCAN+rVV10's orbitals, which they then hold still. Their energies and forces, of which VASP can warn, aren't used. HSE06's exact exchange is on VASP's coarser grid (PRECFOCK = Fast), which by an estimate puts about 1% of such cases off by 0.02 to 0.05 eV, or over 10% of a small value.", "search": "Paths were searched with the potential PET-MAD (PET-MAD-S 1.6, learned from r²SCAN without spin), with D3(BJ) added. From 1 choice of reacting atoms it relaxed 179 poses with the bonds half made, tried to climb from 26 of them to saddles, and drove the bonds from 16 other starts, and found 41 paths, repeats included. 5 of the lowest paths were then tried in DFT. The record gives one that runs downhill from the gas if there is one, and otherwise the lowest, preferring those without side reactions. Each saddle has a negative curvature in DFT, and was followed down on both sides. A lower path, or another reaction altogether, may exist. Any barrier between the gas and the path's start wasn't searched for in DFT. Beside those counts, a second search from 40 new starts, with another learned potential, offered DFT two further paths. The path that is given came from it. The lowest product was also sought by a second search, from new starts. Adsorbed forms were then sought again, by 268 relaxations on PET-MAD, this time also keeping those in which a proton passes to a base. DFT relaxed 1 of the new forms, which gave the adsorbed complex. That further search for adsorbed forms also began on O atoms within 5.8 Å of the reacting atom, as it did in only a few like steps.", "clusters": "A value “on a cluster” is the slab's in HSE06-D3(BJ), plus the named method's less HSE06-D3(BJ)'s on CH7F3OSi2, which is cut from each structure around the reacting atoms, with H on its 3 cut bonds. A gas is its own cluster. Those runs are PySCF's, all-electron and scalar-relativistic (X2C), with density fitting and no counterpoise correction. The functionals are in x2c-TZVPPall with added diffuse functions, and the VV10 and rVV10 terms are evaluated on densities that were converged without them. CCSD(T) is on restricted Hartree–Fock orbitals in x2c-TZVPPall, with a frozen core, and without the empty natural orbitals that MP2 and HSE06 hardly fill. MP2 adds those orbitals and the step to x2c-QZVPPall with diffuse functions, without extrapolating. Whatever the cluster leaves out, such as most of a molecule's binding by dispersion, stays the hybrid's. As a test of the cut, the change from r²SCAN+rVV10 to HSE06-D3(BJ) in the reaction energy differs by 0.02 eV between cluster and slab, or 3% of that value. In six steps of deposition, ωB97M-V's values on a cluster lay a mean 0.07 eV (6%) from its values on the whole slab in our DFT code, mostly binding more, and 0.19 eV (25%) for one adsorption.", "zero_point_terms": "They are harmonic, from the vibrations of 11 atoms at and around the reacting bonds, with all the others held. DFT's are from central differences of 0.03 Å, which soften the turning of an X–H, so that a free H₂'s or HF's reads up to about 200i cm⁻¹. "}, "known_errors": ["Where 17 saddles from the same search were set against experiments, mostly for small molecules on silicon and metals, r²SCAN+rVV10's energy from the gas was off by 0.38 eV on average (70% of their mean size), and too low in 16. Against seven measured activation energies of eliminations from silanes, halodisilanes and germanes in the gas, r²SCAN+rVV10 with zero-point terms was off by 0.18 eV on average (8%), and missed our mark on the changes between like reactions (0.28 eV off, or about 100% of their mean size). On those molecules ωB97M-V (7%) and CCSD(T) (5%) met our marks. The highest step of one atom's removal didn't predict the measured activation energies of eight whole etches of Si and SiO₂, and missed our mark. Three of those, all by halogens or their atoms, had a stage for which no path to a stable product was found, and the other five were off by 0.8 eV on average (about 80%). These checks, and any counts of repeated searches, are from calculations in our DFT code, another code. The quickest 26 of 28 steps that were searched afresh in both codes had the same sort of outcome, though in one a search found only a part of the path. Their r²SCAN+rVV10 barriers and other energies differed by a mean 0.018 eV (under 2%), and by at most 0.05 eV but for two reaction energies (0.13 and 0.28 eV), whose searches probably found different products. The other 2 weren't compared.", "In a random 44 steps with a whole barrier, a harder search from another seed moved that by a mean 0.04 eV (3%), and lowered no highest saddle by over 0.05 eV, but in two it found only a barrier 0.3 or 0.5 eV (5 or 48%) higher. Of eight with a partial or stray path, it lowered one by 1.05 eV (75% of those barriers' mean). Of 11 with no barrier, it gave a saddle in one. ", "Energies are electronic ones, extrapolated to no smearing, with no zero-point, thermal or entropy terms and no spin–orbit coupling. They hold for this slab and coverage, and the slab's size wasn't varied for this case.", "A lower adsorbed form may still lie nearby. "], "doubts": ["Some of these results are doubtful; see the notes after them."], "reacting_bonds": {"mechanism_searched": "The reacting Si atom gains OH, and the C atom from which it parts gains H.", "site_and_mechanism": "directly", "bonds_to_form": ["Si112–O118", "C111–H119"], "bonds_to_break": ["O118–H119", "Si112–C111"]}, "outcome": "One saddle was found on the path.", "values": [{"quantity": "barrier", "definition": "The energy of the saddle less that of the adsorbed complex. The path itself starts 0.41 eV above the latter, and no barrier between those two was calculated.", "eV": {"r²SCAN+rVV10": 2.1, "CCSD(T) on a cluster": null, "HSE06-D3(BJ)": 2.26, "rev-vdW-DF2": 2.11, "RPBE": 2.36, "ωB97M-V on a cluster": null}, "agreement": "The slab's 3 methods with dispersion span 0.16 eV, or 8% of r²SCAN+rVV10's value.", "zero_point_term_to_add_eV": {"r²SCAN+rVV10": -0.12}}, {"quantity": "saddle's energy from the gas", "definition": "The energy of the saddle less that of the reactants apart. It's negative where the saddle lies below the gas's level.", "eV": {"r²SCAN+rVV10": 1.35, "CCSD(T) on a cluster": 1.7, "HSE06-D3(BJ)": 1.51, "rev-vdW-DF2": 1.39, "RPBE": 1.89, "ωB97M-V on a cluster": 1.58}, "agreement": "The slab's 3 methods with dispersion agree on the sign, and span 0.16 eV, or 12% of r²SCAN+rVV10's value. RPBE, without dispersion, has the same sign as r²SCAN+rVV10.", "zero_point_term_to_add_eV": {"r²SCAN+rVV10": -0.01}}, {"quantity": "reverse barrier", "definition": "The energy of the saddle less that of the path's end.", "eV": {"r²SCAN+rVV10": 2.69, "CCSD(T) on a cluster": 3.05, "HSE06-D3(BJ)": 2.77, "rev-vdW-DF2": 2.64, "RPBE": 2.98, "ωB97M-V on a cluster": 2.89}, "agreement": "The slab's 3 methods with dispersion span 0.13 eV, or 5% of r²SCAN+rVV10's value.", "zero_point_term_to_add_eV": {"r²SCAN+rVV10": -0.09}}, {"quantity": "adsorption energy", "definition": "The energy of the adsorbed complex less that of the reactants apart. It's negative where the gas binds, before it reacts. Only places near the reacting sites were searched.", "eV": {"r²SCAN+rVV10": -0.75, "CCSD(T) on a cluster": null, "HSE06-D3(BJ)": -0.75, "rev-vdW-DF2": -0.72, "RPBE": -0.47, "ωB97M-V on a cluster": null}, "agreement": "The slab's 3 methods with dispersion agree on the sign, and span 0.03 eV, or 4% of r²SCAN+rVV10's value. RPBE, without dispersion, has the same sign as r²SCAN+rVV10.", "zero_point_term_to_add_eV": {"r²SCAN+rVV10": 0.11}}, {"quantity": "reaction energy", "definition": "The energy of the products apart less that of the reactants apart. It's negative where the step releases energy. The surface after was relaxed from this path's end, and may not be in its lowest form.", "eV": {"r²SCAN+rVV10": -0.66, "CCSD(T) on a cluster": -0.67, "HSE06-D3(BJ)": -0.57, "rev-vdW-DF2": -0.61, "RPBE": -0.89, "ωB97M-V on a cluster": -0.63}, "agreement": "The slab's 3 methods with dispersion agree on the sign, and span 0.09 eV, or 14% of r²SCAN+rVV10's value. RPBE, without dispersion, has the same sign as r²SCAN+rVV10.", "zero_point_term_to_add_eV": {"r²SCAN+rVV10": 0.04}}, {"quantity": "reaction energy to the lowest product found", "definition": "The same equation's energy, to the lowest product of a separate search over sites and conformers, which a learned potential proposed and DFT relaxed. No path to that product was calculated. This case's series take this value. Its route or site: directly. In it C111 is bonded to H116, H119, H117 and Si81; H119 is bonded to C111.", "eV": {"r²SCAN+rVV10": -0.72, "HSE06-D3(BJ)": -0.63, "rev-vdW-DF2": -0.68, "RPBE": -0.92}, "agreement": "The slab's 3 methods with dispersion agree on the sign, and span 0.09 eV, or 12% of r²SCAN+rVV10's value. RPBE, without dispersion, has the same sign as r²SCAN+rVV10."}, {"quantity": "reaction energy before anything leaves", "definition": "The energy of the path's end less that of the reactants apart.", "eV": {"r²SCAN+rVV10": -1.35, "CCSD(T) on a cluster": -1.35, "HSE06-D3(BJ)": -1.26, "rev-vdW-DF2": -1.25, "RPBE": -1.09, "ωB97M-V on a cluster": -1.31}, "agreement": "The slab's 3 methods with dispersion agree on the sign, and span 0.10 eV, or 7% of r²SCAN+rVV10's value. RPBE, without dispersion, has the same sign as r²SCAN+rVV10.", "zero_point_term_to_add_eV": {"r²SCAN+rVV10": 0.08}}, {"quantity": "desorption energy of what leaves", "definition": "The energy of the products apart less that of the path's end. It includes the surface's relaxation afterwards, and no barrier to it was searched for.", "eV": {"r²SCAN+rVV10": 0.69, "CCSD(T) on a cluster": 0.68, "HSE06-D3(BJ)": 0.69, "rev-vdW-DF2": 0.64, "RPBE": 0.2, "ωB97M-V on a cluster": 0.69}, "agreement": "The slab's 3 methods with dispersion agree on the sign, and span 0.05 eV, or 7% of r²SCAN+rVV10's value. RPBE, without dispersion, has the same sign as r²SCAN+rVV10.", "zero_point_term_to_add_eV": {"r²SCAN+rVV10": -0.04}}], "rate_constants": {"about": "log₁₀ of rates in s⁻¹ over one saddle at one site, by harmonic transition-state theory. Each takes its method's energies, and r²SCAN+rVV10's quantum vibrations of the atoms that the zero-point terms cover, with those under 50 cm⁻¹ raised to that. The spread is that of the methods with dispersion. It isn't the whole error, since tunnelling, other paths, anharmonic motion and the other atoms' entropy are left out. None is given where a barrier is too low for the theory, or from a molecule that the method binds by under 3kT. They haven't been checked against measurements, and aren't rates of growth or etching.", "tables": [{"of": "From the gas over the saddle. It's for a free site and an ideal gas at 1 Torr, and holds while adsorbed molecules mostly desorb again. None is given where they would mostly fill the site.", "rates": [{"celsius": 250, "log10_per_second": {"r²SCAN+rVV10": -11.2, "CCSD(T) on a cluster": -14.6, "HSE06-D3(BJ)": -12.8, "rev-vdW-DF2": -11.6, "RPBE": -16.4, "ωB97M-V on a cluster": -13.4}, "spread_in_decades": 3.4}, {"celsius": 600, "log10_per_second": {"r²SCAN+rVV10": -6.1, "CCSD(T) on a cluster": -8.1, "HSE06-D3(BJ)": -7.0, "rev-vdW-DF2": -6.3, "RPBE": -9.2, "ωB97M-V on a cluster": -7.4}, "spread_in_decades": 2.0}]}, {"of": "From the adsorbed complex over the saddle. The molecule can desorb instead, so this doesn't rank gases by how readily they react.", "rates": [{"celsius": 25, "log10_per_second": {"r²SCAN+rVV10": -21.4, "HSE06-D3(BJ)": -24.1, "rev-vdW-DF2": -21.7, "RPBE": -25.9}, "spread_in_decades": 2.7}, {"celsius": 250, "log10_per_second": {"r²SCAN+rVV10": -7.1, "HSE06-D3(BJ)": -8.7, "rev-vdW-DF2": -7.3, "RPBE": -9.7}, "spread_in_decades": 1.6}, {"celsius": 600, "log10_per_second": {"r²SCAN+rVV10": 0.5, "HSE06-D3(BJ)": -0.5, "rev-vdW-DF2": 0.4, "RPBE": -1.1}, "spread_in_decades": 1.0}]}, {"of": "Backwards from the path's end over the saddle. The molecule can desorb instead, so this doesn't rank gases by how readily they react.", "rates": [{"celsius": 25, "log10_per_second": {"r²SCAN+rVV10": -32.5, "CCSD(T) on a cluster": -38.5, "HSE06-D3(BJ)": -33.8, "rev-vdW-DF2": -31.6, "RPBE": -37.3, "ωB97M-V on a cluster": -35.9}, "spread_in_decades": 6.9}, {"celsius": 250, "log10_per_second": {"r²SCAN+rVV10": -13.7, "CCSD(T) on a cluster": -17.2, "HSE06-D3(BJ)": -14.5, "rev-vdW-DF2": -13.2, "RPBE": -16.5, "ωB97M-V on a cluster": -15.7}, "spread_in_decades": 4.0}, {"celsius": 600, "log10_per_second": {"r²SCAN+rVV10": -3.8, "CCSD(T) on a cluster": -5.8, "HSE06-D3(BJ)": -4.2, "rev-vdW-DF2": -3.4, "RPBE": null, "ωB97M-V on a cluster": -4.9}, "spread_in_decades": 2.4}]}]}, "notes": ["CCSD(T) on a cluster gave no energy for the adsorbed complex. That calculation wasn't run.", "ωB97M-V on a cluster gave no energy for the adsorbed complex. That calculation wasn't run."], "states": {"about": "All of these are r²SCAN+rVV10's, unless a key names another method. An atom's number is its place in the cell, and a bonded neighbour is any atom within about 1.3 times the sum of the covalent radii, which at a saddle can be a mere contact. Energies count from the surface before the step, with any arriving gas far away. An imaginary wavenumber is from DFT's curvature along a direction that the optimiser's model gave, so its size is roughly a lower limit. Stiff vibrations are the harmonic ones above 1300 cm⁻¹, of the atoms around the reacting bonds alone. A slab's gap and edges are those of the whole thin slab at its k-points, surface states and underside included, so they aren't the material's own. Where a molecule has no bound empty level, its LUMO is a state of its box. The dipole is the whole cell's, and is positive where its positive end is on top. Bader's charges are from VASP's smooth valence density, in basins that critic2 found, and in tests lay up to 0.23 e from those of our DFT code (about 6% of Si's, and 10% of H's). ", "in_order": [{"state": "the surface before the step", "is": "a minimum", "lengths_Å": {"Si112–C111": 1.82}, "stiff_vibrations_per_cm": [1377, 3017, 3075], "bonded_neighbours_Å": {"C111": "H117 1.10, H116 1.10, Si112 1.82, Si81 1.85", "Si112": "F113 1.58, F115 1.58, F114 1.59, C111 1.82"}, "bader_charges_e": {"C111": -1.5, "Si112": 3.14}, "gap_eV": {"r²SCAN+rVV10": 6.72, "HSE06-D3(BJ)": 7.75}, "band_edges_from_the_vacuum_eV": {"r²SCAN+rVV10": {"highest_filled": -8.29, "lowest_empty": -1.57}, "HSE06-D3(BJ)": {"highest_filled": -9.19, "lowest_empty": -1.44}}, "dipole_e_Å": -0.09, "angles_deg": {"Si112–C111–Si81": 121}}, {"state": "the arriving gas", "is": "a molecule of H₂O", "lengths_Å": {"O118–H119": 0.96}, "stiff_vibrations_per_cm": [1629, 3778, 3882], "bonded_neighbours_Å": {"O118": "H119 0.96, H120 0.96", "H119": "O118 0.96"}, "bader_charges_e": {"O118": -1.25, "H119": 0.62}, "homo_lumo_gap_eV": {"r²SCAN+rVV10": 7.19, "HSE06-D3(BJ)": 7.95}}, {"state": "the adsorbed complex", "is": "a minimum off the path, the lowest that was found with the gas whole, which may lie at another site", "energy_eV": -0.75, "lengths_Å": {"O118–H119": 0.99, "H119–O105": 1.7, "O118–H104": 1.82}, "stiff_vibrations_per_cm": [1361, 1638, 3022, 3079, 3317, 3824], "bonded_neighbours_Å": {"H104": "O100 0.98", "O105": "H108 0.97, Si82 1.64", "O118": "H120 0.96, H119 0.99", "H119": "O118 0.99"}, "bader_charges_e": {"H104": 0.66, "O105": -1.51, "O118": -1.33, "H119": 0.7, "sum over the atoms from the gas": 0.02}, "gap_eV": {"r²SCAN+rVV10": 6.64, "HSE06-D3(BJ)": 7.65}, "dipole_e_Å": 0.13}, {"state": "the path's start", "is": "a minimum", "energy_eV": -0.34, "lengths_Å": {"Si112–O118": 2.94, "C111–H119": 3.56, "O118–H119": 0.96, "Si112–C111": 1.82}}, {"state": "the saddle", "is": "a saddle", "energy_eV": 1.35, "lengths_Å": {"Si112–O118": 1.74, "C111–H119": 1.37, "O118–H119": 1.24, "Si112–C111": 2.17}, "angles_deg": {"H119–O118–Si112": 73, "C111–Si112–O118": 79, "O118–H119–C111": 150, "Si112–C111–H119": 57}, "imaginary_wavenumber_per_cm": 1209, "stiff_vibrations_per_cm": [1327, 1360, 1744, 2965, 3085, 3348], "bonded_neighbours_Å": {"C111": "H117 1.09, H116 1.11, H119 1.37, Si81 1.84, Si112 2.17", "Si112": "F113 1.57, F114 1.61, F115 1.64, O118 1.74, H119 1.83, C111 2.17", "O118": "H120 0.99, H119 1.24, Si112 1.74", "H119": "O118 1.24, C111 1.37, Si112 1.83"}, "bader_charges_e": {"C111": -1.37, "Si112": 3.22, "O118": -1.39, "H119": 0.48}, "gap_eV": {"r²SCAN+rVV10": 5.8, "HSE06-D3(BJ)": 6.73}, "dipole_e_Å": -0.37}, {"state": "the path's end", "is": "a minimum", "energy_eV": -1.35, "lengths_Å": {"Si112–O118": 1.58, "C111–H119": 1.09, "O118–H119": 4.82, "Si112–C111": 6.48}, "stiff_vibrations_per_cm": [1432, 1440, 3027, 3111, 3117, 3303], "bonded_neighbours_Å": {"C111": "H119 1.09, H117 1.09, H116 1.09, Si81 1.83", "Si112": "F113 1.56, F114 1.58, F115 1.59, O118 1.58", "O118": "H120 0.99, Si112 1.58", "H119": "C111 1.09"}, "bader_charges_e": {"C111": -0.72, "Si112": 3.26, "O118": -1.5, "H119": 0.06}, "gap_eV": {"r²SCAN+rVV10": 6.58, "HSE06-D3(BJ)": 7.57}, "dipole_e_Å": -0.08}, {"state": "the surface after the step", "is": "a minimum", "lengths_Å": {"C111–H119": 1.09}, "stiff_vibrations_per_cm": [1432, 1440, 3028, 3111, 3120], "bonded_neighbours_Å": {"C111": "H119 1.09, H117 1.09, H116 1.09, Si81 1.83", "H119": "C111 1.09"}, "bader_charges_e": {"C111": -0.69, "H119": 0.07}, "gap_eV": {"r²SCAN+rVV10": 6.56, "HSE06-D3(BJ)": 7.42}, "band_edges_from_the_vacuum_eV": {"r²SCAN+rVV10": {"highest_filled": -7.81, "lowest_empty": -1.25}, "HSE06-D3(BJ)": {"highest_filled": -8.66, "lowest_empty": -1.23}}, "dipole_e_Å": 0.29}, {"state": "the leaving gas", "is": "a molecule of SiHOF₃", "lengths_Å": {"Si112–O118": 1.6}, "stiff_vibrations_per_cm": [3871], "bonded_neighbours_Å": {"Si112": "F113 1.56, F115 1.57, F114 1.57, O118 1.60", "O118": "H120 0.96, Si112 1.60"}, "bader_charges_e": {"Si112": 3.28, "O118": -1.44}, "homo_lumo_gap_eV": {"r²SCAN+rVV10": 8.53, "HSE06-D3(BJ)": 9.32}}]}, "structures": {"about": "Positions in Å of the reacting groups and the atoms that hold them, with the vacuum along +z. The minima and saddles are r²SCAN+rVV10's. The slab is periodic in its plane, so two bonded atoms may be printed a cell apart.", "the path's start": "Si81 5.10 12.28 12.82; C111 4.96 11.56 14.51; Si112 4.33 12.70 15.79; F113 4.55 12.26 17.28; F114 5.07 14.10 15.65; F115 2.79 13.09 15.58; H116 4.34 10.67 14.50; H117 5.97 11.25 14.81; O118 2.60 10.38 16.25; H119 2.80 9.44 16.38; H120 2.02 10.41 15.47", "the saddle": "Si81 5.12 12.24 12.85; C111 5.09 11.47 14.52; Si112 3.70 12.54 15.81; F113 4.44 12.46 17.20; F114 4.30 13.84 15.07; F115 2.26 13.27 16.05; H116 5.25 10.38 14.39; H117 5.96 11.79 15.11; O118 2.93 10.98 15.72; H119 3.97 10.89 15.05; H120 2.13 10.95 15.15", "the path's end": "Si81 5.06 12.26 12.84; C111 4.90 11.51 14.50; Si112 -1.25 12.20 16.44; F113 -1.56 11.95 17.95; F114 -0.41 13.53 16.33; F115 -2.65 12.56 15.76; H116 5.83 11.01 14.79; H117 4.68 12.27 15.25; O118 -0.55 10.94 15.79; H119 4.10 10.76 14.52; H120 0.12 11.03 15.07"}, "notes_on_the_results": {"doubts": ["The path's start lies 0.41 eV above the adsorbed complex. No path up to it was converged, so a higher saddle may lie there."]}, "run_times": ["relaxations with the learned potential PET-MAD and D3(BJ) (117 atoms): 208 s on 8 vCPUs (AMD EPYC).", "search for the step's paths with the learned potential PET-MAD and D3(BJ) (120 atoms): 4,515 s on 16 vCPUs (AMD EPYC).", "starts for a second search with the learned potential PET-MAD and D3(BJ) (120 atoms): 382 s on 8 vCPUs (AMD EPYC).", "searches for saddles and their ends with a learned potential, and not DFT (120 atoms): 71 s on one shared H100.", "single points on a second search's paths with the learned potential PET-MAD and D3(BJ) (120 atoms): 173 s on 4 vCPUs (AMD EPYC).", "search for the lowest product with the learned potential PET-MAD and D3(BJ) (120 atoms): 396 s on 16 vCPUs (Intel Xeon).", "first guesses at the step's saddles with the learned potential PET-MAD and D3(BJ) (120 atoms): 381 s on 16 vCPUs (Intel Xeon).", "relaxations with a learned potential, and not DFT (114 atoms): 23 s on one shared H100.", "checks of the proposed structures with the learned potential PET-MAD and D3(BJ) (120 atoms): 52 s on 8 vCPUs (Intel Xeon).", "search for adsorbed complexes with the learned potential PET-MAD and D3(BJ), 2 runs (120 atoms): 649 to 809 s each on 16 vCPUs (AMD EPYC, Intel Xeon).", "single points of a molecule or a capped cluster in HSE06-D3(BJ), ωB97M-V, r²SCAN+rVV10, in a triple-zeta basis, in PySCF, 6 runs (3 to 14 atoms): 12 to 104 s each on 8 vCPUs (AMD EPYC, Intel Xeon).", "CCSD(T) of a molecule or a capped cluster in a triple-zeta basis, with MP2 in a quadruple-zeta one, in PySCF, 4 runs (3 to 11 atoms): 6 to 132 s each on 8 vCPUs (AMD EPYC, Intel Xeon).", "CCSD(T) of a molecule or a capped cluster in a triple-zeta basis, with MP2 in a quadruple-zeta one, in PySCF, 2 runs (14 atoms): 143 to 230 s each on 16 vCPUs (AMD EPYC)."]}